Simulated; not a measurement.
{"formula": "Li2PbSiSe3S", "space_group": "Cm", "property": "relaxed structure and formation energy", "method": {"name": "r²SCAN", "program": "dft", "known_error": "On compounds other than oxides and halides in our tests, it missed measured formation enthalpies by 0.06 eV per atom and volumes by 1.6% on average. Its competing phases and elements may have used any of our builds. Put on one zero, their energies agreed within 0.13 meV per atom in nine of ten, but about one magnetic run in fifty ended in another state."}, "notes": ["The values with spin–orbit coupling rest on a further run, with no atom moved. All the others leave it out. In our tests on four compounds of Pb, formation energies lay 0.12 eV per atom below measured enthalpies on average without the coupling, and 0.03 below with it.", "The hull is built from a list of measured and predicted phases of these elements, in the same method. Most of those were relaxed by a learned potential and then loosely by DFT, which in a few left the potential's cell as it was.", "Without spin–orbit coupling, which lowers free atoms of Tl, Pb, Bi and Po, the cohesive energy is too high.", "A label such as Se1 counts that element's sites, in the structure's order.", "Our list of phases has no other structure of this formula, so none was compared.", "The gap in r²SCAN is typically 20 to 30% too narrow, by our tests.", "With spin–orbit coupling a gap in r²SCAN is usually too narrow, so it needn't be nearer the real one than the gap without."], "values": {"formation_energy_eV_per_atom": -0.972, "energy_above_hull_meV_per_atom": 14, "cohesive_energy_eV_per_atom": 3.62, "band_gap_eV": 2.18, "gap_is_direct": false, "least_direct_gap_eV": 2.28, "density_g_per_cm3": 4.69, "volume_Å3_per_atom": 22.94, "magnetic_order": "none", "formation_energy_with_spin_orbit_eV_per_atom": -0.941, "band_gap_with_spin_orbit_eV": 1.46, "least_direct_gap_with_spin_orbit_eV": 1.5, "dimensions_of_bonding": 3, "is_polar": true, "nearest_neighbours_Å": {"Si–S": 2.13, "Si–Se": 2.27, "Li–S": 2.46, "Pb–S": 2.93}, "neighbours": {"Li": "1 S at 2.46 Å and 3 Se (1 at 2.56, 1 at 2.57 and 1 at 2.61 Å) [LiSSe₃, with angles of 91 to 150°]", "Pb": "1 S at 2.93 Å and 6 Se at 3.09 to 3.45 Å [1 more S at 3.53 Å]", "Si": "1 S at 2.13 Å and 3 Se (2 at 2.27 and 1 at 2.28 Å) [SiSSe₃ tetrahedron]", "Se1": "1 Si at 2.28 Å, 2 Li at 2.61 Å and 2 Pb at 3.09 and 3.45 Å", "Se2": "1 Si at 2.27 Å, 2 Li at 2.56 and 2.57 Å and 2 Pb at 3.17 and 3.40 Å", "S": "1 Si at 2.13 Å, 2 Li at 2.46 Å and 1 Pb at 2.93 Å"}, "shortest_distances_of_other_pairs_Å": {"Li–Si": 3.73, "Li–Pb": 3.75}, "lowest_mixture_of_other_formulas": [{"formula": "Pb2SiSe4", "space_group": "P2_1/c", "share_of_atoms": 0.438, "formation_energy_eV_per_atom": -0.631, "structure_is_from": "the Materials Project"}, {"formula": "Li4SiS4", "space_group": "P-42_1c", "share_of_atoms": 0.281, "formation_energy_eV_per_atom": -1.344, "structure_is_by_analogy": true}, {"formula": "Li4SiSe4", "space_group": "P4_2/nmc", "share_of_atoms": 0.281, "formation_energy_eV_per_atom": -1.18, "structure_is_from": "our own calculations"}], "energy_above_that_mixture_meV_per_atom": 14}, "structure": {"cell": {"a": 8.153, "b": 9.541, "c": 6.202, "beta": 130.46}, "sites": [["Li", "4b", 0, 0.2422, 0], ["Pb", "2a", 0.4722, 0, 0.4612], ["Si", "2a", 0.9968, 0, 0.5253], ["Se", "2a", 0.6393, 0, 0.1348], ["Se", "4b", 0.1472, 0.1954, 0.507], ["S", "2a", 0.0401, 0, 0.9034]], "relaxed_in": "r²SCAN", "before_relaxation": {"source": "a calculated one from the Open Quantum Materials Database", "space_group": "Cm", "cell": {"a": 8.016, "b": 9.582, "c": 6.166, "beta": 129.56}, "sites": [["Li", "4b", 0, 0.2409, 0], ["Pb", "2a", 0.4888, 0, 0.4963], ["Si", "2a", 0.9958, 0, 0.5181], ["Se", "2a", 0.638, 0, 0.1171], ["Se", "4b", 0.1565, 0.1956, 0.5075], ["S", "2a", 0.0253, 0, 0.8881]]}}, "notes_on_the_results": {"notes": ["DFT reaches this structure both by itself and after a learned potential has taken the relaxation's first steps. No distortion of lower symmetry was looked for, except any that an order of spins or orbitals brings, so the crystal may be unstable against one.", "Through its 3 Se and 1 S, Li shares edges with 3 Pb, and corners with 4 Li (Li–S/Se–Li 134 to 141°), 1 Pb and 4 Si. Through its 6 Se and 1 S, Pb shares edges with 6 Li and 1 Si, and corners with 2 Li, 6 Pb and 5 Si. Through its 3 Se and 1 S, Si shares an edge with 1 Pb, and corners with 8 Li and 5 Pb.", "The formation energy is relative to bcc Li, fcc Pb, diamond Si, trigonal Se and orthorhombic S₈.", "No moments survive from a start with parallel spins.", "The band gap is indirect, from the zone-boundary point k = (1, 0, −0.5) to a point near k = (0.66, 0, −0.1). The least direct gap lies at a point near k = (0.19, 0.7, 0.24). Here k is in the reciprocal axes of the conventional cell."]}, "run_times": {"relaxation_and_ground_state": ["The learned potential PET-MAD, first guess at the structure, which DFT may not use (8 atoms): 11 s on 4 vCPUs (Intel Xeon).", "r²SCAN single point, 4 runs (8 atoms): from 13 s (192 k-points) to 21 s (60 k-points, spin-polarised) on 4 vCPUs, summing to 67 s.", "r²SCAN relaxation, 2 runs (8 atoms): 23 s (60 k-points, 7 steps) and 26 s (36 k-points, 6 steps) on 4 vCPUs (Intel Xeon).", "r²SCAN single point with band energies, 4 runs (8 atoms, 60 k-points): from 13 s to 21 s (both of those: bands at 25 k-points) on 4 vCPUs, summing to 70 s.", "r²SCAN+SOC single point with band energies, 2 runs (8 atoms, 36 k-points): 6 s (bands at 12 k-points) and 27 s (with a search for the band edges over many further k-points) on 16 vCPUs (Intel Xeon).", "Together these used 22 vCPU-minutes."]}}